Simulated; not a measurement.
{"formula": "Rb2NaU2O7", "space_group": "Cmcm", "property": "band gap", "method": {"name": "HSE06, without phonons or spin–orbit coupling", "program": "dft", "known_error": "We have no test on such magnets, and in our tests on four magnetic dioxides of actinides HSE06 missed the measured gap by 0.3 eV on average."}, "notes": ["The least direct gap is taken within one spin.", "Spin–orbit coupling, which is left out, splits a partly filled f shell, and may change this gap markedly.", "Coordinates of k are in the reciprocal axes of the conventional cell.", "The remaining notes are on the crystal's structure and ground state.", "The ground state's moments on uranium are the spins alone, without the orbital moments that spin–orbit coupling brings. The real moments on uranium, and their order, may be quite different, or they may vanish.", "r²SCAN+U can choose the wrong magnetic order, or give one to a crystal that really has none.", "With a U, an order of the f orbitals can distort a crystal far more than it really does."], "values": {"band_gap_eV": 2.76, "gap_type": "between opposite spins", "valence_top_at": "zone-boundary point k = (0.5, 0.5, 0.5)", "conduction_bottom_at": "zone-boundary point k = (0, 1, 0)", "least_direct_gap_eV": 2.79, "least_direct_gap_at": "zone-boundary point k = (0, 1, 0)", "band_gap_with_spin_orbit_eV": null, "sizes_of_the_largest_moments_within_atomic_spheres_μB": {"U": 0.82}}, "structure": {"cell": {"a": 6.106, "b": 22.563, "c": 6.095}, "sites": [["Rb", "4c", 0, 0.0585, 0.25], ["Rb", "4c", 0, 0.4411, 0.25], ["Na", "4c", 0, 0.2406, 0.25], ["U", "4c", 0, 0.6555, 0.25], ["U", "4c", 0, 0.8427, 0.25], ["O", "4c", 0, 0.5677, 0.25], ["O", "4c", 0, 0.7515, 0.25], ["O", "4c", 0, 0.9294, 0.25], ["O", "16h", 0.2428, 0.16, 0.5011]], "relaxed_in": "r²SCAN+U (U = 1 eV on uranium)", "starting_structure": "a calculated one from the Alexandria database"}, "ground_state": {"method": "r²SCAN+U", "program": "dft", "energy_above_hull_meV_per_atom": 66, "band_gap_eV": 1.35, "band_gap_with_spin_orbit_eV": 1.1, "magnetic_order": "ferromagnetic"}, "notes_on_the_results": {"notes": ["The valence top is in the majority spin, and the conduction bottom in the other.", "HSE06 with spin–orbit coupling isn't set up here for magnets. The change that the coupling makes in r²SCAN+U would leave a gap of 2.51 eV, but what it does to this partly filled shell there needn't hold in HSE06.", "The remaining notes are on the crystal's structure and ground state.", "The crystal's relaxation began in space group I4/mmm with 12 atoms in the primitive cell, and didn't keep that symmetry."]}, "run_times": {"this_property": ["HSE06 single point with band energies, 2 runs (24 atoms, 20 k-points, bands at 4 k-points, spin-polarised): 6.2 to 8.0 min each on 16 vCPUs (Intel Xeon).", "PBEsol+U single point, 2 runs (24 atoms, 9 k-points, spin-polarised): 38 to 41 s each on 4 vCPUs (Intel Xeon).", "PBEsol+U search for the lowest filling of the orbitals (24 atoms, 9 k-points, spin-polarised, light settings): 5.4 min on 4 vCPUs (Intel Xeon).", "Together these used 4.2 vCPU-hours."]}}